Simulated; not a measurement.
{"formula": "K2NaO(NO2)", "space_group": "I4cm", "property": "Bader charges", "method": {"name": "r²SCAN, with Bader's analysis of the density", "program": "our DFT code", "known_error": "In our tests on over 100 crystals, our DFT code's and VASP's mean charges of an element differed by 0.01 e in the median, and by about 0.3 e at most, in perchlorates, where our DFT code's match a calculation with all the electrons."}, "notes": ["Sites are numbered by element in the order of the structure's list, and are given only where an element's atoms differ by 0.05 e or more.", "A Bader charge is not an oxidation state: in a salt it's usually smaller, and in an alloy it also counts how the atoms share the space.", "Our own script averages the atoms' charges, and gives any maximum of the density on a bond between two like atoms of a non-metal or metalloid to those atoms."], "structure": {"cell": {"a": 7.344, "c": 9.006}, "sites": [["K", "8c", 0.1991, 0.6991, 0], ["Na", "4a", 0, 0, 0.2388], ["N", "4b", 0.5, 0, 0.2792], ["O", "4a", 0, 0, 0.4875], ["O", "8c", 0.1027, 0.6027, 0.704]], "relaxed_in": "r²SCAN", "starting_structure": "a calculated one, made by putting other elements into a structure from the Materials Project or the Crystallography Open Database and relaxing it with the learned potential PET-OMat"}, "values": {"mean_charges_e": {"K": 0.82, "Na": 0.85, "N": 0.42, "O": -0.97}, "charges_of_unlike_sites_e": {"O1": -1.51, "O2": -0.7}, "mean_basin_volumes_Å3": {"K": 20.1, "Na": 10.8, "N": 13.0, "O": 19.1}}, "ground_state": {"method": "r²SCAN", "program": "our DFT code", "energy_above_hull_meV_per_atom": 55, "magnetic_order": "none"}, "notes_on_the_results": {"notes": ["The remaining notes are on the crystal's structure and ground state.", "At its size, the gap in r²SCAN is typically 20 to 40% too narrow, by our tests, and can be under half the real one."]}, "run_times": {"this_property": ["Our DFT code, r²SCAN single point with Bader charges (14 atoms, 192 k-points): 16 s on 4 vCPUs (AMD EPYC)."]}}